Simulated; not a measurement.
{"formula": "BaTiTeO6", "space_group": "P-31c", "property": "elastic stiffness", "method": {"name": "r²SCAN, from the stresses under strains of about 1% with the atoms relaxed, at 0 K", "program": "dft", "known_error": "In our tests of r²SCAN on semiconductors and insulators without moments, the bulk modulus was typically 6% from the measured one (167 crystals), and the shear modulus 4%, mostly too high (57)."}, "notes": ["The constants are the independent ones, in Voigt's notation, with x along a and y in the plane of a and b.", "The first three moduli are a polycrystal's, as Hill's means of Reuss's and Voigt's bounds, and they give the sound speeds and the Debye temperature. The hydrostatic bulk modulus is a single crystal's, in the limit of zero pressure. The minimum conductivity is Cahill's estimate of what vibrations alone would carry in the same solid fully disordered, at high temperature, and isn't the crystal's.", "An elastically stable crystal can still have unstable vibrations.", "The values leave out spin–orbit coupling.", "The remaining notes are on the crystal's structure and ground state.", "In a wide-gap oxide of Ti, V, Nb, Ta, Mo or W, the gap in r²SCAN is typically 0 to 15% below the measured edge of absorption, by our tests."], "values": {"bulk_modulus_GPa": 97.3, "shear_modulus_GPa": 41.3, "young_modulus_GPa": 108, "poisson_ratio": 0.31, "elastically_stable": true, "elastic_constants_GPa": {"C11": 209, "C12": 104, "C13": 52.1, "C33": 110, "C44": 35.2, "C15": 17.7}, "density_g_per_cm3": 4.98, "hydrostatic_bulk_modulus_GPa": 89.5, "bulk_modulus_bounds_GPa": [89.5, 105], "shear_modulus_bounds_GPa": [36.7, 45.9], "universal_anisotropy_index": 1.4, "bulk_over_shear_modulus": 2.36, "young_moduli_along_x_y_z_GPa": [131, 131, 93.0], "linear_compressibilities_along_x_y_z_per_TPa": [2.0, 2.0, 7.18], "longitudinal_sound_speed_km_per_s": 5.53, "transverse_sound_speed_km_per_s": 2.88, "mean_sound_speed_km_per_s": 3.22, "debye_temperature_K": 388, "minimum_lattice_thermal_conductivity_W_per_m_K": 1.0}, "structure": {"cell": {"a": 5.233, "c": 11.494}, "sites": [["Ba", "2b", 0, 0, 0], ["Ti", "2c", "1/3", "2/3", 0.25], ["Te", "2d", "2/3", "1/3", 0.25], ["O", "12i", 0.0058, 0.3938, 0.6548]], "relaxed_in": "r²SCAN", "starting_structure": "a calculated one from the Alexandria database"}, "ground_state": {"method": "r²SCAN", "program": "dft", "energy_above_hull_meV_per_atom": 0, "magnetic_order": "none"}, "run_times": {"this_property": ["r²SCAN relaxation in a fixed cell for the elastic constants, 5 runs (18 atoms, 75 k-points): from 7 s (1 step) to 20 s (4 steps) on 16 vCPUs (AMD EPYC), summing to 74 s."]}}